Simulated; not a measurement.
{"formula": "Sc2Si2O7", "space_group": "Fd-3m", "property": "quasiparticle band gap", "method": {"name": "G₀W₀ from r²SCAN, without phonons or spin–orbit coupling", "program": "dft", "known_error": "In our tests on 25 oxides such as SnO₂, CaO and LaAlO₃, G₀W₀ from r²SCAN missed 12 measured band gaps by 0.4 eV on average, either way, and lay 0.3 above 13 edges of absorption."}, "notes": ["Those differ slightly, which adds to the error of any difference between the runs, and can by itself fail a check.", "Excitons absorb light below this gap: by some tens of meV in a covalent semiconductor, by up to several tenths of an eV in an oxide, and by 1 to 4 eV where molecular ions or separate groups, such as NO₂⁻ or VO₄³⁻, hold them.", "The DFT code gives the quasiparticle levels, and our own scripts extrapolate them in plane waves and k-points and interpolate them onto a denser mesh of k-points.", "Coordinates of k are in the reciprocal axes of the conventional cell.", "The remaining notes are on the crystal's structure and ground state.", "The measured crystal that matches it was made under high pressure, and may be only metastable at normal pressure.", "A real form can lie above another if it is made at high pressure or temperature. DFT can also misrank two forms, as r²SCAN puts rutile above anatase, and hcp Co above bcc."], "caution": "The crystal's structure or ground state is in some doubt; see the notes after the results.", "structure": {"origin_choice": 2, "cell": {"a": 9.286}, "sites": [["Sc", "16c", 0, 0, 0], ["Si", "16d", 0.5, 0.5, 0.5], ["O", "8a", 0.125, 0.125, 0.125], ["O", "48f", 0.4261, 0.125, 0.125]], "relaxed_in": "r²SCAN", "starting_structure": "a measured one from the Crystallography Open Database"}, "values": {"band_gap_eV": 6.75, "gap_type": "indirect, but nearly direct", "valence_top_at": "near k = (0.67, 0.67, 0)", "conduction_bottom_at": "near k = (0.71, 0, 0)", "least_direct_gap_eV": 6.83, "least_direct_gap_at": "near k = (0.72, 0.72, 0)", "numerical_error_eV": 0.08, "quasiparticle_weight_at_valence_top": 0.79, "quasiparticle_weight_at_conduction_bottom": 0.79, "gap_between_the_same_states_in_r²SCAN_eV": 4.32, "gap_between_the_same_states_with_bare_exchange_eV": 16.6}, "ground_state": {"method": "r²SCAN", "program": "dft", "energy_above_hull_meV_per_atom": 68, "band_gap_eV": 4.32, "magnetic_order": "none"}, "notes_on_the_results": {"notes": ["On 27 k-points, with the screening and the empty bands cut off at 100 eV, G₀W₀'s gap is an unconverged 6.42 eV. Extrapolating the mesh, from 16 and 27 points, changes that by 0.00 eV. Extrapolating the basis, by runs with harder PAW files and cutoffs of up to 260 eV on a coarser mesh, and by a remainder that is fitted to higher cutoffs in small cells, changes it by +0.33 eV. An edge lies between the mesh's points, where the correction is interpolated. The numerical error is about ±0.08 eV, mostly from the basis.", "The remaining notes are on the crystal's structure and ground state.", "The crystal lies 68 meV per atom above another structure of this formula, a measured one (COD 1528085) in space group C2/m."]}, "run_times": {"this_property": ["G₀W₀@r²SCAN quasiparticle energies with their ground state, 3 runs (22 atoms, 527 bands, 100 eV screening cutoff): from 14 s (4 k-points) to 29 s (3×3×3 k-mesh) on 4 vCPUs (AMD EPYC), summing to 67 s.", "G₀W₀@r²SCAN quasiparticle energies with their ground state, 2 runs (22 atoms, 4 k-points): 80 s (561 bands, 105 eV screening cutoff) and 3.3 min (1,036 bands, 165 eV screening cutoff) on 4 vCPUs (AMD EPYC).", "G₀W₀@r²SCAN quasiparticle energies with their ground state (22 atoms, 4 k-points, 1,978 bands, 260 eV screening cutoff): 3.0 min on 16 vCPUs (AMD EPYC).", "r²SCAN single point with band energies (22 atoms, 4×4×4 k-mesh, bands at 2 k-points): 8 s on 4 vCPUs (AMD EPYC).", "Together these used 72 vCPU-minutes."]}}